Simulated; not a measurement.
{"title": "On bare Cu₂O(111), ZrCl₄ converts the oxide: one Cu atom leaves with Cl ligands, and the rest of the reagent stays", "sort": "conversion", "process": "A model of a step in thermal atomic layer etching. Materials and reagents are varied systematically, so this pair needn't be a known or workable etch.", "surface": "bare Cu₂O(111). The reacting atom is one of the top Cu atoms, chosen for its low coordination. It starts with 1 O as neighbours.", "notation": "Each energy is that of its equation's right side less the left, so it's negative where energy is released. What isn't in square brackets is a gas.", "series": [{"series": "On oxides, ZrCl₄ converts the oxide: a metal atom leaves with Cl ligands, and the rest of the reagent stays", "what_changes": "the surface", "here": "bare Cu₂O(111)"}, {"series": "On bare Cu₂O(111), a reagent converts the oxide: one Cu atom leaves with Cl ligands, and the rest of the reagent stays", "what_changes": "the reagent", "here": "ZrCl₄"}, {"series": "On bare Cu₂O(111), MCl₄ converts the oxide: one Cu atom leaves with Cl ligands, and the rest of the reagent stays", "what_changes": "the central atom M", "here": "Zr"}], "method": {"slab": "The slab was cut from the bulk crystal, with 4 trilayers, of which the lowest 2 are held. Its back is bare and relaxed. A search with a learned potential then led to a lower form of its top, which DFT confirmed and relaxed. For this record DFT relaxed all but the 48 held atoms of the slab's 96 (Cu₆₄O₃₂), in a periodic cell of 11.96 by 11.96 Å at 120° (1.24 nm²) that is 27.5 Å high.", "dft": "Plane-wave PAW DFT in our DFT code, with a cutoff of 570 eV (around which the plane waves fade out), the Γ point alone, Gaussian smearing of 0.02 eV and a dipole correction. Each gas is one molecule in a box, at the same cutoff. Structures were converged on r²SCAN+rVV10's own forces, to 0.03 eV/Å unless a doubt says otherwise, by our optimiser, in which a learned potential only chooses the next point. Each energy is then a single point with a search for lower electronic states, magnetic ones included. The values in HSE06-D3(BJ), rev-vdW-DF2 and RPBE are such single points on r²SCAN+rVV10's structures, and not those methods' own minima or saddles. RPBE has no dispersion term, so can put a state that dispersion binds, as it does a large adsorbed molecule, far too high.", "search": "Each changed surface was searched with the potential PET-MAD-S 1.6, learned from r²SCAN without spin, with D3(BJ) added, in 528 relaxations from random starts, short hot dynamics, ligands placed anew and hops of anions. Only forms in which every ligand is whole and bonded to some metal atom or the new centre, and no other metal atom has moved by over 1.6 Å, were counted. Those counts include a deeper search, from new starts and with more moves of anions, for the surface with 1 Zr in place of its Cu atom, and 3 Cl adsorbed. Molecules' shapes and spins were searched with the learned potential OrbMol-v2. DFT relaxed the lowest one or few of each, and its own lowest is given. A lower form may exist."}, "known_errors": ["This sort of step hasn't been checked against measurements on surfaces.", "A search with twice the effort and another seed led DFT to a form of one of the changed surfaces over 0.1 eV lower in 11 of 46 repeated cases (by up to 1.33 eV). Those repeats were made without any deeper search. On halides, slabs with 1.5 to 2.1 times the atoms changed 12 cases' energies by 0.076 eV on average (2.1% of their mean size), and by at most 0.22. VASP, on the same structures and where it found the same total moments, changed 26 cases' energies by 0.035 eV on average (1.3% of their mean size), and by at most 0.18. A finer k-mesh changed 24 cases' energies by 0.007 eV on average (0.2% of their mean size), and by at most 0.08.", "With two or more ligands on the atom, one search alone can miss a far lower form. ", "Molecules and crystals passed our check of the changes between like cases, against measured or tabulated enthalpies, which include the vibrations that these energies lack. r²SCAN+rVV10's mean errors, with their shares of the enthalpies' mean size, were 0.17 eV (5%) for 19 sublimations of halides, 0.10 eV (9%) for 13 gaseous dimers and adducts, 0.31 eV (33%) for 9 gas reactions that each exchange two to four F for Cl (half of it from InF₃ alone) and 0.33 eV (35%) for 4 reactions that form gaseous acetylacetonates. In the first two groups its values mostly lie above the enthalpies. On r²SCAN+rVV10's structures the four shares were 4, 8, 50 and 52% in HSE06-D3(BJ); 11, 10, 39 and 46% in rev-vdW-DF2; 43, 42, 41 and 53% in RPBE; 4, 5, 35 and 24% in ωB97M-V.", "Energies are electronic ones, extrapolated to no smearing, with no zero-point, thermal or entropy terms and no spin–orbit coupling. They hold for this slab and coverage, and the slab's size wasn't varied for this case.", "These are differences between minima. No barrier was calculated, nor any decomposition of the ligands, and each gas is the one written molecule, though some would condense or form larger ones.", "A conversion counts from the free reagent and the bare surface, so it includes the binding of all that stays. The merely adsorbed reagent may lie far lower, so a negative value doesn't show that the oxide is etched."], "doubts": ["This is the stoichiometric face, whose singly bonded Cu atoms move easily. A face without them may be more stable, and wasn't tried."], "values": [{"quantity": "energy of the conversion", "definition": "[the starting surface] + ZrCl₄ → [the surface with 1 Zr in place of its Cu atom, and 3 Cl adsorbed] + CuCl", "eV": {"r²SCAN+rVV10": -1.41, "HSE06-D3(BJ)": -2.16, "rev-vdW-DF2": -1.18, "RPBE": -0.27}, "agreement": "The 3 methods with dispersion agree on the sign, and span 0.98 eV, or 70% of r²SCAN+rVV10's value. RPBE, without dispersion, has the same sign as r²SCAN+rVV10."}], "notes": ["In the search for the surface with 1 Zr in place of its Cu atom, and 3 Cl adsorbed, the learned potential met a form 0.66 eV below its own lowest, in which the surface rebuilt itself, and which DFT didn't calculate. That form was passed over, so the state may be metastable.", "In the converted surface, 1 of the surface's own O has changed site. That state's energy includes this, on which the methods can differ much."], "states": {"about": "All of these are r²SCAN+rVV10's, unless a key names another method. An atom's number is its place in the cell, and a bonded neighbour is any atom within about 1.3 times the sum of the covalent radii. A slab's gap and edges are those of the whole thin slab at its k-points, surface states and underside included, so they aren't the material's own. Where a molecule has no bound empty level, its LUMO is a state of its box. The dipole is the whole cell's, and is positive where its positive end is on top. Numbers differ from state to state. Positions are those of the reacting atom, its ligands and their bonded neighbours, or of the atoms around a vacancy, with the vacuum along +z.", "each": [{"state": "the starting surface", "formula": "Cu₆₄O₃₂", "bonded_neighbours_Å": {"Cu80": "O72 1.89, Cu81 2.40, Cu87 2.43, Cu61 2.48, Cu90 2.52"}, "bonds_that_tie_it_to_the_surface_Å": {"Cu80": [1.89]}, "bader_charges_e": {"Cu80": 0.33}, "gap_eV": {"r²SCAN+rVV10": 0.86, "HSE06-D3(BJ)": 2.01}, "band_edges_from_the_vacuum_eV": {"r²SCAN+rVV10": {"highest_filled": -5.03, "lowest_empty": -4.17}, "HSE06-D3(BJ)": {"highest_filled": -5.62, "lowest_empty": -3.61}}, "dipole_e_Å": 0.13, "positions_Å": "Cu61 1.25 4.76 11.30; O72 2.68 5.70 12.08; Cu80 2.26 4.59 13.55; Cu81 1.13 2.50 13.93; Cu87 3.98 2.90 13.88; Cu90 -0.21 4.98 13.88"}, {"state": "ZrCl₄", "formula": "ZrCl₄", "bonded_neighbours_Å": {"Zr1": "Cl5 2.32, Cl2 2.32, Cl4 2.32, Cl3 2.32"}, "bader_charges_e": {"Zr1": 2.35, "Cl5": -0.59}}, {"state": "the surface with 1 Zr in place of its Cu atom, and 3 Cl adsorbed", "formula": "Cu₆₃ZrO₃₂Cl₃", "other_starts_relaxed_by_dft_lie_higher_by_eV": [0.41, 0.47, 0.48], "bonded_neighbours_Å": {"Zr96": "O92 1.96, O72 2.06, O73 2.10, O94 2.15, Cl97 2.43"}, "bonds_that_tie_it_to_the_surface_Å": {"Zr96": [1.96, 2.06, 2.1, 2.15]}, "ligands'_bonds_to_metal_atoms_Å": ["Cl: Cl97–Zr96 2.43", "Cl: Cl98–Cu78 2.09, Cl98–Cu89 2.42", "Cl: Cl99–Cu77 2.14, Cl99–Cu80 2.14"], "bader_charges_e": {"Zr96": 2.52, "Cl97": -0.68, "Cl98": -0.52, "Cl99": -0.5, "sum over the ligands": -1.71}, "gap_eV": {"r²SCAN+rVV10": 0.85, "HSE06-D3(BJ)": 1.94}, "band_edges_from_the_vacuum_eV": {"r²SCAN+rVV10": {"highest_filled": -5.64, "lowest_empty": -4.79}, "HSE06-D3(BJ)": {"highest_filled": -6.37, "lowest_empty": -4.43}}, "dipole_e_Å": -0.34, "positions_Å": "O72 2.72 5.44 12.40; O73 2.81 2.11 13.54; Cu77 -0.73 0.52 13.82; Cu78 -3.06 5.29 13.78; Cu80 0.09 2.63 14.96; Cu89 -0.62 4.96 14.10; O92 1.05 4.07 14.42; O94 5.07 3.74 13.91; Zr96 2.96 4.16 14.00; Cl97 3.44 5.76 15.76; Cl98 -2.39 5.04 15.74; Cl99 -0.80 0.93 15.91"}, {"state": "CuCl", "formula": "CuCl", "bonded_neighbours_Å": {"Cu1": "Cl2 2.02"}, "bader_charges_e": {"Cu1": 0.53, "Cl2": -0.53}, "homo_lumo_gap_eV": {"r²SCAN+rVV10": 2.47, "HSE06-D3(BJ)": 3.8}, "positions_Å": "Cu1 7.72 8.76 8.61; Cl2 8.28 7.24 7.40"}]}, "run_times": ["r²SCAN+rVV10 relaxation in our DFT code, with the learned potential PET-MAD choosing the steps, 7 runs (96 to 99 atoms): 51 to 278 s each on 16 vCPUs (AMD EPYC, Intel Xeon).", "r²SCAN+rVV10 single point in our DFT code, with a search for lower electronic states, 7 runs (96 to 99 atoms): 114 to 563 s each on 16 vCPUs (AMD EPYC, AMD EPYC 9755).", "search for low forms with the learned potential PET-MAD and D3(BJ), 4 runs (96 to 99 atoms): 1,221 to 2,686 s each on 16 vCPUs (AMD EPYC, Intel Xeon).", "search for low forms with the learned potential PET-MAD and D3(BJ) (96 atoms): 1,733 s on 32 vCPUs (AMD EPYC).", "rev-vdW-DF2 single point in our DFT code, with a search for lower electronic states, 2 runs (96 to 99 atoms): 71 to 81 s each on 16 vCPUs (AMD EPYC).", "RPBE single point in our DFT code, with a search for lower electronic states, 2 runs (96 to 99 atoms): 60 to 65 s each on 16 vCPUs (AMD EPYC).", "HSE06-D3(BJ) single point in our DFT code, with a search for lower electronic states (96 atoms): 25 s on one H200.", "search for a molecule's low forms with the learned potential OrbMol-v2, 2 runs (2 to 5 atoms): 11 to 14 s each on 8 vCPUs (AMD EPYC, Intel Xeon).", "r²SCAN+rVV10 relaxation of a molecule in our DFT code, with the learned potential OrbMol-v2 choosing the steps, 2 runs (2 to 5 atoms): 15 to 17 s each on 16 vCPUs (AMD EPYC).", "r²SCAN+rVV10 single point of a molecule in our DFT code, with a search for lower electronic states, 2 runs (2 to 5 atoms): 36 to 54 s each on 8 vCPUs (AMD EPYC).", "rev-vdW-DF2 single point of a molecule in our DFT code, with a search for lower electronic states, 2 runs (2 to 5 atoms): 20 to 27 s each on 8 vCPUs (AMD EPYC).", "RPBE single point of a molecule in our DFT code, with a search for lower electronic states, 2 runs (2 to 5 atoms): 10 to 12 s each on 8 vCPUs (AMD EPYC).", "HSE06-D3(BJ) single point of a molecule in our DFT code, with a search for lower electronic states (5 atoms): 12 s on one H200.", "ωB97M-V single point of a molecule in our DFT code, with a search for lower electronic states (5 atoms): 21 s on one H100.", "HSE06-D3(BJ) single point in our DFT code, with a search for lower electronic states (99 atoms): 24 s on one H100.", "HSE06-D3(BJ) single point of a molecule in our DFT code, with a search for lower electronic states (2 atoms): 31 s on 8 vCPUs (AMD EPYC).", "ωB97M-V single point of a molecule in our DFT code, with a search for lower electronic states (2 atoms): 79 s on 8 vCPUs (AMD EPYC)."]}